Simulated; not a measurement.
{"material": "Rh₃Te₂ on ZnO(000-1)", "family": "contacts to zinc oxide and gallium oxide", "design": {"semiconductor": "ZnO", "face": "(000-1)", "contact": "Rh3Te2"}, "name": "Rh₃Te₂ on ZnO(000-1)", "semiconductor": "ZnO", "semiconductor_face": "(000-1)", "contact": "Rh3Te2", "contact_structure": "relaxed from COD 2310516", "contact_space_group": "Cmcm", "spin": "none, so any magnetic order is left out", "terminating_element": null, "segregated_element": null, "method": "Periodic cells of alternating semiconductor and contact, each with two interfaces and its own orientation of the contact, which takes the strain. The learned potential PET-MAD chose each cell's endings and arrangement. Our DFT code then relaxed all but the semiconductor's middle in r²SCAN (PAW, 480 eV). A barrier joins r²SCAN's Fermi level to the bulk's HSE06 band edges through the electrostatic potential in that middle, with spin–orbit coupling in the valence edge. It is the named face's, and the interface energy is the mean of that face's and the opposite one's. The interface energy is against the bulk semiconductor and the strained contact, whose strain energy is the learned potential's, at the chemical potentials given, which are in the middle of any range that is left free, and against the pure element for any added atoms. That with no reservoir has each cell at the potentials that favour it least, of those that the two crystals allow. A relaxation has settled once its forces are under 0.12 eV/Å and the next step promises under 0.03 eV, or once they are under 0.35 eV/Å and two steps have gained under 0.03 eV.", "check_against_measurements": {"summary": "This method failed its comparison with measurements on such contacts. Against published electron barriers of 28 contacts on ZnO and β-Ga₂O₃, it was 0.57 eV off (root mean square), and 0.28 eV too low on average. The difference between two contacts was 0.75 eV off, which is worse than the 0.25 eV of predicting none, as it makes barriers vary with the metal far more than measured ones do. Compounds and interface energies are unchecked. That comparison came before the search was made to favour stoichiometric faces, and a rerun of most of its cases was still worse than predicting none. The calculated gaps of ZnO and β-Ga₂O₃ are only 2.50 and 4.19 eV, against a measured 3.35 (as quoted in Allen's thesis, University of Canterbury, 2008) and 4.88 (as quoted by Mock et al., Physical Review B 96, 245205, 2017), so hole barriers are probably too low. So these values are this method's, and aren't known to be a real contact's.", "properties": {}}, "notes": ["on this polar face the barrier is rough, as the potential's slope in the semiconductor's middle is followed in a straight line to the face", "every interface is clean and at 0 K; the search lets the outer 3 to 4 Å of each crystal mix, which for a reactive metal can take up most or all of the contact, as that may be only 11 Å thick", "the search is short and can miss the lowest arrangement, and the barriers have no image lowering or band bending", "the k-mesh is shifted to leave out the zone's centre, so states at a band's very edge aren't sampled; a negative barrier means that the Fermi level lies in the band, and its size is rough", "VASP supplied the band edges' small steps from the k-mesh to the true extrema, and the spin–orbit shift", "in choosing the cells, any more or less O than a stoichiometric face has was priced at whichever end of the semiconductor's range of chemical potentials favours it least", "the search could add or remove outer atoms, so the element that meets the contact needn't be the one that usually ends this face"], "electron_barrier_eV": 1.18, "hole_barrier_eV": 1.32, "hse06_band_gap_eV": 2.5, "interface_energy_J_per_m2": 1.22, "interface_energy_with_no_reservoir_J_per_m2": 1.41, "values_are": "means over the cells", "cells_without_a_result": 0, "barrier_standard_error_eV": 0.19, "barrier_standard_error_is": "from the 0.27 eV by which such a contact's cells usually scatter", "chemical_potentials_against_the_elements_eV": {"Zn": -1.64, "O": -1.64, "Rh": -0.23, "Te": -0.35}, "cells": [{"contact_face": "(001)", "contact_strains_percent": [3.3, 0.8], "area_angstrom2": 72.7, "formula": "O72Rh33Te27Zn72", "electron_barrier_eV": 1.17, "hole_barrier_eV": 1.33, "interface_energy_J_per_m2": 1.15, "rough_electron_barrier_at_the_opposite_face_eV": -0.76, "k_mesh": [4, 4, 1], "largest_force_eV_per_angstrom": 0.076, "relaxation_settled": true, "thickest_mixed_layer_angstrom": 0.0, "contact_atoms": 60, "contact_atoms_over_3.6_angstrom_from_the_semiconductors": 51, "structure_from_the_learned_potential": {"lattice_angstrom": [[6.478, 5.61, 0.0], [-6.478, 5.61, 0.0], [-3.754, -1.897, 40.684]], "species": ["Te", "Rh", "Te", "Rh", "Rh", "Te", "Rh", "Rh", "Te", "Te", "Te", "Zn", "Zn", "Zn", "Zn", "Zn", "O", "Zn", "O", "O", "Zn", "Zn", "O", "O", "O", "O", "O", "Zn", "Zn", "Zn", "Zn", "Zn", "Zn", "Zn", "Zn", "O", "O", "O", "O", "O", "O", "O", "O", "Zn", "Zn", "Zn", "Zn", "Zn", "Zn", "Zn", "Zn", "O", "O", "O", "O", "O", "O", "O", "O", "Zn", "Zn", "Zn", "Zn", "Zn", "Zn", "Zn", "Zn", "O", "O", "O", "O", "O", "O", "O", "O", "Zn", "Zn", "Zn", "Zn", "Zn", "Zn", "Zn", "Zn", "O", "O", "O", "O", "O", "O", "O", "O", "Zn", "Zn", "Zn", "Zn", "Zn", "Zn", "Zn", "Zn", "O", "O", "O", "O", "O", "O", "O", "O", "Zn", "Zn", "Zn", "Zn", "Zn", "Zn", "Zn", "Zn", "O", "O", "O", "O", "O", "O", "O", "O", "Zn", "Zn", "Zn", "Zn", "Zn", "Zn", "Zn", "Zn", "O", "O", "O", "O", "O", "O", "O", "O", "Zn", "Zn", "Zn", "O", "Zn", "Zn", "Zn", "Zn", "Zn", "O", "O", "O", "O", "O", "O", "O", "Te", "Te", "Te", "Rh", "Rh", "Rh", "Te", "Te", "Te", "Rh", "Rh", "Rh", "Rh", "Te", "Te", "Te", "Rh", "Rh", "Rh", "Rh", "Rh", "Rh", "Te", "Te", "Te", "Rh", "Rh", "Rh", "Te", "Te", "Te", "Rh", "Rh", "Rh", "Rh", "Rh", "Rh", "Te", "Te", "Te", "Rh", "Rh", "Rh", "Te", "Te", "Te", "Rh", "Rh", "Rh"], "cartesian_positions_angstrom": [[-0.32, 7.495, -14.874], [-4.06, 5.662, -14.842], [-0.32, 3.834, -14.862], [2.268, 7.265, -14.91], [2.273, 4.037, -14.898], [6.226, 5.678, -14.703], [-1.658, 9.286, -13.544], [-1.688, 2.069, -13.533], [-3.802, 3.597, -13.188], [-3.727, 7.71, -13.158], [3.208, 5.658, -13.025], [-1.628, 8.513, -11.065], [-1.585, 2.755, -11.062], [1.644, 2.771, -10.775], [1.68, 8.504, -10.746], [6.398, 5.605, -10.571], [0.021, 3.725, -10.214], [-3.223, 5.609, -10.501], [-1.619, 6.637, -10.202], [0.005, 9.336, -10.165], [-0.003, 5.629, -10.403], [3.192, 5.608, -10.41], [-4.898, 6.501, -10.111], [1.579, 6.654, -10.059], [3.234, 3.705, -10.058], [4.841, 6.584, -10.045], [-3.118, 3.739, -10.069], [-0.006, 3.704, -8.162], [-0.004, 9.338, -8.148], [3.245, 3.713, -8.079], [-3.2, 3.729, -8.085], [-1.629, 6.601, -8.132], [4.86, 6.573, -8.048], [-4.877, 6.544, -8.077], [1.617, 6.593, -8.024], [-0.02, 5.601, -7.589], [-3.227, 5.63, -7.552], [3.229, 5.609, -7.521], [-0.006, 11.202, -7.522], [1.604, 2.802, -7.519], [1.626, 8.461, -7.501], [-1.602, 8.428, -7.495], [-1.593, 2.818, -7.472], [-3.235, 5.617, -5.531], [-1.614, 8.415, -5.497], [-1.611, 2.813, -5.481], [-0.008, 5.606, -5.552], [1.62, 8.43, -5.499], [-0.001, -0.005, -5.514], [1.614, 2.806, -5.514], [3.235, 5.608, -5.506], [-4.856, 6.544, -4.932], [3.237, 3.739, -4.924], [-3.236, 3.754, -4.922], [-1.614, 6.54, -4.932], [-0.001, 9.354, -4.913], [4.857, 6.544, -4.924], [0.009, 3.755, -4.92], [1.608, 6.547, -4.941], [-4.858, 6.545, -2.929], [3.239, 3.74, -2.929], [-3.239, 3.74, -2.929], [-1.619, 6.545, -2.929], [0.0, 9.35, -2.929], [4.858, 6.545, -2.929], [0.0, 3.74, -2.929], [1.619, 6.545, -2.929], [-3.239, 5.61, -2.296], [-1.619, 8.415, -2.296], [-1.619, 2.805, -2.296], [0.0, 5.61, -2.296], [1.619, 8.415, -2.296], [0.0, 0.0, -2.296], [1.619, 2.805, -2.296], [3.239, 5.61, -2.296], [-3.239, 5.61, -0.316], [-1.619, 8.415, -0.316], [-1.619, 2.805, -0.316], [0.0, 5.61, -0.316], [1.619, 8.415, -0.316], [0.0, 0.0, -0.316], [1.619, 2.805, -0.316], [3.239, 5.61, -0.316], [-4.858, 6.545, 0.316], [3.239, 3.74, 0.316], [-3.239, 3.74, 0.316], [-1.619, 6.545, 0.316], [0.0, 9.35, 0.316], [4.858, 6.545, 0.316], [0.0, 3.74, 0.316], [1.619, 6.545, 0.316], [-4.858, 6.545, 2.296], [3.239, 3.74, 2.296], [-3.239, 3.74, 2.296], [-1.619, 6.545, 2.296], [0.0, 9.35, 2.296], [4.858, 6.545, 2.296], [0.0, 3.74, 2.296], [1.619, 6.545, 2.296], [-3.239, 5.61, 2.929], [-1.619, 8.415, 2.929], [-1.619, 2.805, 2.929], [0.0, 5.61, 2.929], [1.619, 8.415, 2.929], [0.0, 0.0, 2.929], [1.619, 2.805, 2.929], [3.239, 5.61, 2.929], [-3.244, 5.6, 4.915], [-1.624, 8.412, 4.916], [-1.629, 2.808, 4.918], [0.006, 5.604, 4.912], [1.629, 8.404, 4.924], [0.012, -0.001, 4.923], [1.61, 2.798, 4.901], [3.229, 5.609, 4.904], [-4.848, 6.555, 5.546], [3.223, 3.739, 5.518], [-3.237, 3.741, 5.552], [-1.617, 6.535, 5.512], [0.001, 9.342, 5.503], [4.851, 6.54, 5.503], [0.0, 3.734, 5.539], [1.619, 6.532, 5.55], [3.182, 3.751, 7.489], [0.007, 3.714, 7.517], [4.836, 6.504, 7.478], [-1.624, 6.511, 7.489], [1.622, 6.535, 7.549], [-4.815, 6.587, 7.54], [-3.248, 3.752, 7.562], [0.022, 9.321, 7.491], [0.015, 0.003, 8.008], [1.622, 8.398, 8.106], [-1.658, 8.408, 8.017], [-3.222, 5.626, 8.165], [-1.604, 2.762, 8.103], [-0.017, 5.579, 8.146], [3.244, 5.59, 8.178], [1.609, 2.837, 8.246], [-6.304, 5.563, 9.957], [-1.703, 8.513, 9.946], [-1.717, 2.697, 10.047], [-0.052, 9.336, 10.498], [0.035, 5.641, 10.11], [1.621, 8.4, 10.18], [-3.26, 5.595, 10.216], [3.161, 5.61, 10.184], [1.629, 2.775, 10.272], [-3.217, 3.721, 10.595], [1.593, 6.541, 10.707], [4.921, 6.438, 10.702], [-4.852, 6.543, 10.701], [-1.585, 6.636, 10.752], [-0.09, 3.74, 10.884], [3.232, 3.746, 10.868], [-0.89, 7.54, 12.64], [5.537, 5.582, 12.642], [-1.067, 3.776, 12.748], [3.713, 3.744, 12.966], [-0.47, 1.841, 14.292], [-0.457, 5.681, 14.309], [-4.268, 7.523, 14.285], [2.214, 5.595, 14.297], [-4.173, 3.759, 14.372], [-0.301, 9.373, 14.428], [3.45, 7.418, 15.73], [3.466, 3.748, 15.776], [-3.027, 5.715, 15.727], [5.526, 5.654, 16.281], [-0.954, 7.479, 16.278], [-0.935, 3.752, 16.26], [1.138, 1.932, 16.712], [1.197, 9.371, 16.755], [1.143, 5.58, 16.722], [-1.4, 1.894, 18.178], [-1.359, 9.367, 18.161], [-1.395, 5.625, 18.174], [2.394, 7.489, 18.15], [2.397, 3.757, 18.172], [-4.08, 5.639, 18.148], [1.149, 1.88, 19.61], [1.139, 9.368, 19.629], [1.148, 5.636, 19.614], [5.565, 5.608, 20.07], [-0.912, 7.523, 20.075], [-0.906, 3.762, 20.074], [3.49, 7.533, 20.549], [3.509, 3.764, 20.549], [-2.984, 5.602, 20.546], [-0.487, 1.843, 21.957], [-0.446, 9.374, 22.044], [-0.486, 5.671, 21.961], [-4.217, 7.511, 21.978], [-4.233, 3.764, 22.015], [2.261, 5.628, 21.983], [3.494, 7.448, 23.42], [3.473, 3.768, 23.453], [-2.985, 5.698, 23.411], [5.574, 5.647, 23.981], [-0.907, 7.495, 23.976], [-0.813, 3.756, 23.79], [1.146, 1.917, 24.306], [1.18, 9.375, 24.438], [1.145, 5.619, 24.314]]}, "structure_relaxed_in_r2scan": {"lattice_angstrom": [[6.478, 5.61, 0.0], [-6.478, 5.61, 0.0], [-3.868, -1.917, 40.583]], "species": ["Te", "Rh", "Te", "Rh", "Rh", "Te", "Rh", "Rh", "Te", "Te", "Te", "Zn", "Zn", "Zn", "Zn", "Zn", "O", "Zn", "O", "O", "Zn", "Zn", "O", "O", "O", "O", "O", "Zn", "Zn", "Zn", "Zn", "Zn", "Zn", "Zn", "Zn", "O", "O", "O", "O", "O", "O", "O", "O", "Zn", "Zn", "Zn", "Zn", "Zn", "Zn", "Zn", "Zn", "O", "O", "O", "O", "O", "O", "O", "O", "Zn", "Zn", "Zn", "Zn", "Zn", "Zn", "Zn", "Zn", "O", "O", "O", "O", "O", "O", "O", "O", "Zn", "Zn", "Zn", "Zn", "Zn", "Zn", "Zn", "Zn", "O", "O", "O", "O", "O", "O", "O", "O", "Zn", "Zn", "Zn", "Zn", "Zn", "Zn", "Zn", "Zn", "O", "O", "O", "O", "O", "O", "O", "O", "Zn", "Zn", "Zn", "Zn", "Zn", "Zn", "Zn", "Zn", "O", "O", "O", "O", "O", "O", "O", "O", "Zn", "Zn", "Zn", "Zn", "Zn", "Zn", "Zn", "Zn", "O", "O", "O", "O", "O", "O", "O", "O", "Zn", "Zn", "Zn", "O", "Zn", "Zn", "Zn", "Zn", "Zn", "O", "O", "O", "O", "O", "O", "O", "Te", "Te", "Te", "Rh", "Rh", "Rh", "Te", "Te", "Te", "Rh", "Rh", "Rh", "Rh", "Te", "Te", "Te", "Rh", "Rh", "Rh", "Rh", "Rh", "Rh", "Te", "Te", "Te", "Rh", "Rh", "Rh", "Te", "Te", "Te", "Rh", "Rh", "Rh", "Rh", "Rh", "Rh", "Te", "Te", "Te", "Rh", "Rh", "Rh", "Te", "Te", "Te", "Rh", "Rh", "Rh"], "cartesian_positions_angstrom": [[-0.242, 7.52, -14.844], [-3.999, 5.687, -14.852], [-0.242, 3.846, -14.835], [2.345, 7.35, -14.936], [2.348, 4.007, -14.923], [6.316, 5.693, -14.656], [-1.608, 9.323, -13.532], [-1.628, 2.058, -13.534], [-3.677, 3.669, -13.116], [-3.631, 7.689, -13.107], [3.223, 5.679, -13.072], [-1.654, 8.497, -11.033], [-1.631, 2.762, -11.013], [1.626, 2.752, -10.814], [1.656, 8.514, -10.772], [6.352, 5.6, -10.689], [0.007, 3.714, -10.225], [-3.27, 5.582, -10.659], [-1.662, 6.606, -10.208], [-0.029, 9.334, -10.179], [-0.035, 5.62, -10.405], [3.152, 5.6, -10.474], [-4.941, 6.472, -10.142], [1.547, 6.656, -10.07], [3.206, 3.704, -10.061], [4.805, 6.572, -10.068], [-3.146, 3.736, -10.034], [-0.022, 3.69, -8.183], [-0.026, 9.342, -8.176], [3.224, 3.71, -8.096], [-3.22, 3.738, -8.084], [-1.669, 6.593, -8.166], [4.841, 6.568, -8.086], [-4.899, 6.527, -8.134], [1.596, 6.598, -8.048], [-0.044, 5.596, -7.6], [-3.254, 5.636, -7.53], [3.205, 5.61, -7.522], [-0.03, 11.2, -7.518], [1.585, 2.786, -7.522], [1.6, 8.459, -7.493], [-1.62, 8.42, -7.498], [-1.609, 2.809, -7.469], [-3.248, 5.621, -5.533], [-1.622, 8.414, -5.512], [-1.618, 2.81, -5.49], [-0.019, 5.605, -5.571], [1.608, 8.43, -5.504], [-0.011, -0.004, -5.529], [1.604, 2.802, -5.529], [3.225, 5.607, -5.519], [-4.87, 6.544, -4.921], [3.227, 3.736, -4.923], [-3.245, 3.752, -4.916], [-1.621, 6.539, -4.925], [-0.012, 9.355, -4.907], [4.846, 6.54, -4.918], [0.002, 3.755, -4.917], [1.596, 6.544, -4.936], [-4.858, 6.545, -2.929], [3.239, 3.74, -2.929], [-3.239, 3.74, -2.929], [-1.619, 6.545, -2.929], [0.0, 9.35, -2.929], [4.858, 6.545, -2.929], [0.0, 3.74, -2.929], [1.619, 6.545, -2.929], [-3.239, 5.61, -2.296], [-1.619, 8.415, -2.296], [-1.619, 2.805, -2.296], [0.0, 5.61, -2.296], [1.619, 8.415, -2.296], [0.0, 0.0, -2.296], [1.619, 2.805, -2.296], [3.239, 5.61, -2.296], [-3.239, 5.61, -0.316], [-1.619, 8.415, -0.316], [-1.619, 2.805, -0.316], [0.0, 5.61, -0.316], [1.619, 8.415, -0.316], [0.0, 0.0, -0.316], [1.619, 2.805, -0.316], [3.239, 5.61, -0.316], [-4.858, 6.545, 0.316], [3.239, 3.74, 0.316], [-3.239, 3.74, 0.316], [-1.619, 6.545, 0.316], [0.0, 9.35, 0.316], [4.858, 6.545, 0.316], [0.0, 3.74, 0.316], [1.619, 6.545, 0.316], [-4.858, 6.545, 2.296], [3.239, 3.74, 2.296], [-3.239, 3.74, 2.296], [-1.619, 6.545, 2.296], [0.0, 9.35, 2.296], [4.858, 6.545, 2.296], [0.0, 3.74, 2.296], [1.619, 6.545, 2.296], [-3.239, 5.61, 2.929], [-1.619, 8.415, 2.929], [-1.619, 2.805, 2.929], [0.0, 5.61, 2.929], [1.619, 8.415, 2.929], [0.0, 0.0, 2.929], [1.619, 2.805, 2.929], [3.239, 5.61, 2.929], [-3.242, 5.601, 4.918], [-1.626, 8.413, 4.92], [-1.629, 2.81, 4.921], [0.008, 5.606, 4.914], [1.631, 8.405, 4.928], [0.015, 0.001, 4.925], [1.612, 2.8, 4.904], [3.229, 5.609, 4.907], [-4.845, 6.557, 5.547], [3.223, 3.74, 5.524], [-3.237, 3.742, 5.558], [-1.615, 6.535, 5.514], [0.002, 9.342, 5.5], [4.852, 6.54, 5.499], [0.001, 3.735, 5.539], [1.619, 6.533, 5.553], [3.18, 3.751, 7.499], [0.009, 3.718, 7.518], [4.84, 6.504, 7.474], [-1.62, 6.514, 7.493], [1.624, 6.535, 7.552], [-4.812, 6.59, 7.543], [-3.249, 3.756, 7.573], [0.02, 9.321, 7.492], [0.018, 0.003, 8.015], [1.619, 8.398, 8.112], [-1.657, 8.408, 8.026], [-3.218, 5.631, 8.178], [-1.602, 2.761, 8.106], [-0.015, 5.58, 8.162], [3.248, 5.594, 8.182], [1.604, 2.835, 8.254], [-6.305, 5.557, 9.958], [-1.704, 8.527, 9.955], [-1.704, 2.693, 10.041], [-0.049, 9.333, 10.515], [0.046, 5.647, 10.123], [1.622, 8.404, 10.183], [-3.258, 5.602, 10.226], [3.165, 5.606, 10.192], [1.63, 2.769, 10.288], [-3.207, 3.724, 10.573], [1.604, 6.548, 10.724], [4.926, 6.436, 10.74], [-4.855, 6.537, 10.72], [-1.571, 6.647, 10.794], [-0.093, 3.748, 10.93], [3.221, 3.746, 10.853], [-0.892, 7.524, 12.674], [5.544, 5.612, 12.671], [-1.124, 3.779, 12.736], [3.77, 3.752, 12.993], [-0.466, 1.891, 14.321], [-0.45, 5.644, 14.333], [-4.256, 7.554, 14.257], [2.224, 5.574, 14.258], [-4.137, 3.764, 14.397], [-0.28, 9.384, 14.44], [3.439, 7.368, 15.707], [3.486, 3.761, 15.781], [-3.033, 5.765, 15.708], [5.489, 5.646, 16.263], [-0.987, 7.5, 16.261], [-0.903, 3.763, 16.266], [1.133, 1.917, 16.712], [1.151, 9.372, 16.759], [1.132, 5.606, 16.72], [-1.404, 1.924, 18.127], [-1.344, 9.374, 18.137], [-1.398, 5.61, 18.128], [2.375, 7.494, 18.12], [2.359, 3.762, 18.14], [-4.101, 5.643, 18.118], [1.121, 1.878, 19.588], [1.122, 9.374, 19.583], [1.119, 5.65, 19.591], [5.567, 5.617, 20.033], [-0.909, 7.526, 20.038], [-0.897, 3.764, 20.032], [3.516, 7.504, 20.51], [3.521, 3.765, 20.494], [-2.958, 5.639, 20.507], [-0.52, 1.874, 21.918], [-0.443, 9.38, 21.977], [-0.524, 5.654, 21.92], [-4.201, 7.53, 21.927], [-4.195, 3.767, 21.952], [2.28, 5.613, 21.93], [3.513, 7.436, 23.329], [3.49, 3.763, 23.379], [-2.967, 5.711, 23.319], [5.574, 5.642, 23.893], [-0.903, 7.505, 23.892], [-0.782, 3.762, 23.77], [1.133, 1.937, 24.23], [1.173, 9.372, 24.345], [1.13, 5.601, 24.229]]}}, {"contact_face": "(001)", "contact_strains_percent": [5.1, -1.0], "area_angstrom2": 72.7, "formula": "O72Rh38Te30Zn72", "electron_barrier_eV": 1.2, "hole_barrier_eV": 1.3, "interface_energy_J_per_m2": 1.29, "rough_electron_barrier_at_the_opposite_face_eV": -0.85, "k_mesh": [4, 2, 1], "largest_force_eV_per_angstrom": 0.047, "relaxation_settled": true, "thickest_mixed_layer_angstrom": 0.0, "contact_atoms": 68, "contact_atoms_over_3.6_angstrom_from_the_semiconductors": 60, "structure_from_the_learned_potential": {"lattice_angstrom": [[-3.239, 5.61, 0.0], [-8.097, -8.415, 0.0], [4.362, 4.336, 42.631]], "species": ["Rh", "Rh", "Rh", "Te", "Te", "Te", "Rh", "Rh", "Rh", "Te", "Te", "Te", "Zn", "Zn", "Zn", "O", "O", "Zn", "Zn", "O", "O", "Zn", "Zn", "O", "O", "Zn", "O", "O", "Zn", "Zn", "O", "O", "Zn", "Zn", "Zn", "Zn", "O", "O", "O", "O", "O", "O", "Zn", "Zn", "Zn", "Zn", "Zn", "Zn", "Zn", "Zn", "Zn", "Zn", "O", "O", "O", "O", "O", "O", "O", "O", "Zn", "Zn", "Zn", "Zn", "Zn", "Zn", "Zn", "Zn", "O", "O", "O", "O", "O", "O", "O", "O", "Zn", "Zn", "Zn", "Zn", "Zn", "Zn", "Zn", "Zn", "O", "O", "O", "O", "O", "O", "O", "O", "Zn", "Zn", "Zn", "Zn", "Zn", "Zn", "Zn", "Zn", "O", "O", "O", "O", "O", "O", "O", "O", "Zn", "Zn", "Zn", "Zn", "Zn", "Zn", "Zn", "Zn", "O", "O", "O", "O", "O", "O", "O", "O", "Zn", "Zn", "Zn", "Zn", "Zn", "Zn", "Zn", "Zn", "O", "O", "O", "O", "O", "O", "O", "O", "Zn", "Zn", "Zn", "Zn", "O", "Zn", "Zn", "Zn", "Zn", "O", "O", "O", "O", "O", "O", "O", "Te", "Te", "Te", "Rh", "Rh", "Te", "Rh", "Te", "Te", "Rh", "Rh", "Rh", "Rh", "Rh", "Te", "Te", "Te", "Rh", "Rh", "Rh", "Rh", "Rh", "Rh", "Te", "Te", "Te", "Rh", "Rh", "Rh", "Te", "Te", "Te", "Rh", "Rh", "Rh", "Te", "Te", "Te", "Rh", "Rh", "Rh", "Rh", "Rh", "Rh", "Te", "Te", "Te", "Rh", "Rh", "Rh", "Rh", "Rh", "Rh", "Te", "Te", "Te"], "cartesian_positions_angstrom": [[-3.093, -0.64, -15.52], [-5.812, -3.432, -15.489], [-8.485, -6.25, -15.548], [-6.058, 2.259, -14.938], [-8.762, -0.568, -14.915], [-11.42, -3.387, -14.937], [-3.345, 2.335, -14.526], [-6.089, -0.452, -14.362], [-8.751, -3.316, -14.449], [-3.82, 0.16, -13.197], [-9.237, -5.552, -13.196], [-6.477, -2.716, -13.071], [-4.908, -2.802, -10.785], [-3.241, -0.018, -10.66], [-9.696, -5.594, -10.638], [-9.684, -1.857, -10.206], [-3.249, 3.755, -10.131], [-6.443, -0.028, -10.782], [-8.049, -2.77, -10.829], [-3.27, -1.908, -10.148], [-1.635, 0.936, -10.079], [-11.338, -2.774, -10.541], [-4.866, 2.783, -10.534], [-4.878, 0.924, -10.072], [-4.814, -4.678, -10.195], [-6.485, -5.566, -10.569], [-6.473, -1.828, -10.037], [-8.085, -4.605, -10.082], [-3.264, -1.878, -8.095], [-1.63, 0.941, -8.046], [-11.312, -2.787, -7.555], [-4.861, 2.814, -7.542], [-4.831, -4.665, -8.135], [-4.87, 0.921, -8.052], [-8.089, -4.642, -8.065], [-6.475, -1.857, -8.059], [-6.459, -5.602, -7.567], [-8.099, -2.786, -7.493], [-6.488, 0.012, -7.491], [-3.242, -0.012, -7.517], [-1.611, 2.817, -7.519], [-4.861, -2.817, -7.518], [-3.233, 3.745, -8.061], [-9.682, -1.863, -8.114], [-8.095, -2.798, -5.487], [-6.483, 0.005, -5.49], [-4.86, 2.808, -5.514], [-6.471, -5.606, -5.535], [-4.859, -2.81, -5.507], [-3.241, -0.006, -5.498], [-9.712, -5.605, -5.497], [0.008, 0.007, -5.519], [-9.719, -1.858, -4.933], [-4.866, -4.675, -4.925], [-3.238, -1.873, -4.929], [-8.088, -4.675, -4.934], [-6.472, -1.867, -4.924], [-4.855, 0.943, -4.931], [-3.24, 3.748, -4.94], [-1.614, 0.934, -4.939], [-9.716, -1.87, -2.929], [-4.858, -4.675, -2.929], [-3.239, -1.87, -2.929], [-8.097, -4.675, -2.929], [-6.478, -1.87, -2.929], [-4.858, 0.935, -2.929], [-3.239, 3.74, -2.929], [-1.619, 0.935, -2.929], [-8.097, -2.805, -2.296], [-6.478, 0.0, -2.296], [-4.858, 2.805, -2.296], [-6.478, -5.61, -2.296], [-4.858, -2.805, -2.296], [-3.239, 0.0, -2.296], [-9.716, -5.61, -2.296], [0.0, 0.0, -2.296], [-8.097, -2.805, -0.316], [-6.478, 0.0, -0.316], [-4.858, 2.805, -0.316], [-6.478, -5.61, -0.316], [-4.858, -2.805, -0.316], [-3.239, 0.0, -0.316], [-9.716, -5.61, -0.316], [0.0, 0.0, -0.316], [-9.716, -1.87, 0.316], [-4.858, -4.675, 0.316], [-3.239, -1.87, 0.316], [-8.097, -4.675, 0.316], [-6.478, -1.87, 0.316], [-4.858, 0.935, 0.316], [-3.239, 3.74, 0.316], [-1.619, 0.935, 0.316], [-9.716, -1.87, 2.296], [-4.858, -4.675, 2.296], [-3.239, -1.87, 2.296], [-8.097, -4.675, 2.296], [-6.478, -1.87, 2.296], [-4.858, 0.935, 2.296], [-3.239, 3.74, 2.296], [-1.619, 0.935, 2.296], [-8.097, -2.805, 2.929], [-6.478, 0.0, 2.929], [-4.858, 2.805, 2.929], [-6.478, -5.61, 2.929], [-4.858, -2.805, 2.929], [-3.239, 0.0, 2.929], [-9.716, -5.61, 2.929], [0.0, 0.0, 2.929], [-8.108, -2.815, 4.911], [-6.488, -0.009, 4.902], [-4.86, 2.803, 4.914], [-6.483, -5.603, 4.915], [-4.856, -2.812, 4.906], [-3.223, -0.012, 4.908], [-9.71, -5.614, 4.91], [-0.004, 0.008, 4.915], [-9.715, -1.862, 5.535], [-4.856, -4.678, 5.548], [-3.246, -1.879, 5.536], [-8.097, -4.675, 5.561], [-6.481, -1.879, 5.523], [-4.859, 0.919, 5.491], [-3.235, 3.742, 5.509], [-1.62, 0.939, 5.549], [-4.828, 0.882, 7.454], [-6.483, -1.895, 7.488], [-9.714, -1.85, 7.515], [-3.211, 3.735, 7.486], [-8.121, -4.679, 7.553], [-1.637, 0.955, 7.545], [-3.26, -1.883, 7.525], [-4.848, -4.673, 7.528], [-6.466, -5.596, 8.164], [-4.846, 2.766, 8.014], [-11.326, -2.808, 8.101], [-4.887, -2.814, 8.178], [-3.239, -0.022, 8.131], [-1.633, 2.815, 8.185], [-6.46, -0.018, 8.133], [-8.101, -2.784, 8.152], [-4.892, 2.666, 9.944], [-6.541, -5.493, 10.132], [-0.114, 0.001, 10.057], [-6.358, -0.102, 10.071], [-4.783, -4.695, 10.729], [-8.072, -2.86, 10.124], [-4.872, -2.75, 10.177], [-3.153, -0.069, 10.166], [-1.614, 2.788, 10.249], [-3.189, -1.954, 10.598], [-1.625, 0.935, 10.704], [-8.127, -4.652, 10.734], [-3.346, 3.742, 10.729], [-9.771, -1.838, 10.681], [-4.782, 0.881, 10.759], [-6.519, -1.897, 10.87], [-4.482, 3.789, 12.646], [-7.198, 0.96, 12.769], [-9.699, -1.834, 12.772], [-7.097, -1.681, 12.979], [-4.49, 1.202, 12.916], [-4.811, -1.157, 14.236], [-3.343, 5.389, 14.248], [-2.135, 1.562, 14.241], [-7.519, -3.942, 14.364], [-5.602, -5.654, 14.432], [-2.918, -2.887, 14.453], [-4.323, 1.019, 15.714], [-7.004, -1.765, 15.797], [-9.713, -4.685, 15.654], [-7.14, 0.956, 16.358], [-9.831, -1.869, 16.289], [-4.348, 3.772, 16.209], [-4.078, -1.909, 16.739], [-6.759, -4.697, 16.764], [-1.376, 0.854, 16.656], [-5.432, 2.138, 18.143], [-8.184, -0.705, 18.202], [-10.853, -3.548, 18.142], [-3.533, 0.284, 18.123], [-6.244, -2.518, 18.168], [-8.952, -5.349, 18.111], [-4.058, -1.932, 19.58], [-6.791, -4.743, 19.598], [-1.36, 0.888, 19.569], [-7.134, 0.974, 20.078], [-9.867, -1.845, 20.071], [-4.428, 3.784, 20.053], [-4.33, 1.017, 20.518], [-7.025, -1.784, 20.549], [-9.734, -4.602, 20.53], [-4.833, -1.177, 21.953], [-7.557, -3.99, 21.965], [-2.147, 1.623, 21.96], [-2.825, -2.922, 21.952], [-5.552, -5.747, 21.963], [-0.165, -0.136, 21.965], [-4.349, 1.002, 23.398], [-7.047, -1.8, 23.387], [-9.76, -4.61, 23.42], [-7.132, 0.969, 23.882], [-9.858, -1.843, 23.905], [-4.436, 3.781, 23.9], [-4.051, -1.943, 24.309], [-6.804, -4.77, 24.324], [-1.365, 0.879, 24.336], [-5.449, 2.129, 25.805], [-8.172, -0.681, 25.774], [-10.88, -3.489, 25.836], [-3.569, 0.287, 25.782], [-6.267, -2.542, 25.742], [-9.0, -5.317, 25.822]]}, "structure_relaxed_in_r2scan": {"lattice_angstrom": [[-3.239, 5.61, 0.0], [-8.097, -8.415, 0.0], [4.425, 4.32, 42.579]], "species": ["Rh", "Rh", "Rh", "Te", "Te", "Te", "Rh", "Rh", "Rh", "Te", "Te", "Te", "Zn", "Zn", "Zn", "O", "O", "Zn", "Zn", "O", "O", "Zn", "Zn", "O", "O", "Zn", "O", "O", "Zn", "Zn", "O", "O", "Zn", "Zn", "Zn", "Zn", "O", "O", "O", "O", "O", "O", "Zn", "Zn", "Zn", "Zn", "Zn", "Zn", "Zn", "Zn", "Zn", "Zn", "O", "O", "O", "O", "O", "O", "O", "O", "Zn", "Zn", "Zn", "Zn", "Zn", "Zn", "Zn", "Zn", "O", "O", "O", "O", "O", "O", "O", "O", "Zn", "Zn", "Zn", "Zn", "Zn", "Zn", "Zn", "Zn", "O", "O", "O", "O", "O", "O", "O", "O", "Zn", "Zn", "Zn", "Zn", "Zn", "Zn", "Zn", "Zn", "O", "O", "O", "O", "O", "O", "O", "O", "Zn", "Zn", "Zn", "Zn", "Zn", "Zn", "Zn", "Zn", "O", "O", "O", "O", "O", "O", "O", "O", "Zn", "Zn", "Zn", "Zn", "Zn", "Zn", "Zn", "Zn", "O", "O", "O", "O", "O", "O", "O", "O", "Zn", "Zn", "Zn", "Zn", "O", "Zn", "Zn", "Zn", "Zn", "O", "O", "O", "O", "O", "O", "O", "Te", "Te", "Te", "Rh", "Rh", "Te", "Rh", "Te", "Te", "Rh", "Rh", "Rh", "Rh", "Rh", "Te", "Te", "Te", "Rh", "Rh", "Rh", "Rh", "Rh", "Rh", "Te", "Te", "Te", "Rh", "Rh", "Rh", "Te", "Te", "Te", "Rh", "Rh", "Rh", "Te", "Te", "Te", "Rh", "Rh", "Rh", "Rh", "Rh", "Rh", "Te", "Te", "Te", "Rh", "Rh", "Rh", "Rh", "Rh", "Rh", "Te", "Te", "Te"], "cartesian_positions_angstrom": [[-3.178, -0.653, -15.556], [-5.873, -3.46, -15.511], [-8.564, -6.26, -15.583], [-6.087, 2.281, -14.922], [-8.773, -0.566, -14.88], [-11.445, -3.35, -14.911], [-3.387, 2.348, -14.551], [-6.127, -0.473, -14.411], [-8.8, -3.296, -14.521], [-3.864, 0.173, -13.232], [-9.272, -5.527, -13.232], [-6.473, -2.726, -13.084], [-4.896, -2.794, -10.853], [-3.222, -0.022, -10.724], [-9.677, -5.608, -10.682], [-9.669, -1.858, -10.228], [-3.231, 3.74, -10.139], [-6.432, -0.033, -10.791], [-8.024, -2.769, -10.858], [-3.256, -1.912, -10.167], [-1.622, 0.924, -10.088], [-11.322, -2.79, -10.538], [-4.852, 2.772, -10.543], [-4.861, 0.914, -10.084], [-4.802, -4.675, -10.214], [-6.477, -5.56, -10.583], [-6.453, -1.827, -10.04], [-8.077, -4.607, -10.087], [-3.259, -1.88, -8.134], [-1.626, 0.935, -8.072], [-11.303, -2.791, -7.555], [-4.856, 2.81, -7.54], [-4.818, -4.661, -8.169], [-4.862, 0.914, -8.079], [-8.086, -4.642, -8.088], [-6.466, -1.859, -8.085], [-6.449, -5.602, -7.569], [-8.092, -2.788, -7.488], [-6.483, 0.012, -7.486], [-3.235, -0.019, -7.511], [-1.604, 2.81, -7.513], [-4.851, -2.819, -7.511], [-3.224, 3.736, -8.082], [-9.669, -1.864, -8.143], [-8.093, -2.797, -5.498], [-6.48, 0.006, -5.5], [-4.857, 2.809, -5.528], [-6.466, -5.606, -5.552], [-4.854, -2.811, -5.518], [-3.237, -0.008, -5.509], [-9.708, -5.607, -5.506], [0.013, 0.008, -5.534], [-9.716, -1.858, -4.924], [-4.864, -4.676, -4.915], [-3.234, -1.875, -4.919], [-8.084, -4.676, -4.926], [-6.468, -1.867, -4.915], [-4.85, 0.942, -4.922], [-3.236, 3.748, -4.931], [-1.611, 0.932, -4.929], [-9.716, -1.87, -2.929], [-4.858, -4.675, -2.929], [-3.239, -1.87, -2.929], [-8.097, -4.675, -2.929], [-6.478, -1.87, -2.929], [-4.858, 0.935, -2.929], [-3.239, 3.74, -2.929], [-1.619, 0.935, -2.929], [-8.097, -2.805, -2.296], [-6.478, 0.0, -2.296], [-4.858, 2.805, -2.296], [-6.478, -5.61, -2.296], [-4.858, -2.805, -2.296], [-3.239, 0.0, -2.296], [-9.716, -5.61, -2.296], [0.0, 0.0, -2.296], [-8.097, -2.805, -0.316], [-6.478, 0.0, -0.316], [-4.858, 2.805, -0.316], [-6.478, -5.61, -0.316], [-4.858, -2.805, -0.316], [-3.239, 0.0, -0.316], [-9.716, -5.61, -0.316], [0.0, 0.0, -0.316], [-9.716, -1.87, 0.316], [-4.858, -4.675, 0.316], [-3.239, -1.87, 0.316], [-8.097, -4.675, 0.316], [-6.478, -1.87, 0.316], [-4.858, 0.935, 0.316], [-3.239, 3.74, 0.316], [-1.619, 0.935, 0.316], [-9.716, -1.87, 2.296], [-4.858, -4.675, 2.296], [-3.239, -1.87, 2.296], [-8.097, -4.675, 2.296], [-6.478, -1.87, 2.296], [-4.858, 0.935, 2.296], [-3.239, 3.74, 2.296], [-1.619, 0.935, 2.296], [-8.097, -2.805, 2.929], [-6.478, 0.0, 2.929], [-4.858, 2.805, 2.929], [-6.478, -5.61, 2.929], [-4.858, -2.805, 2.929], [-3.239, 0.0, 2.929], [-9.716, -5.61, 2.929], [0.0, 0.0, 2.929], [-8.107, -2.816, 4.918], [-6.486, -0.008, 4.91], [-4.858, 2.804, 4.923], [-6.482, -5.601, 4.924], [-4.854, -2.809, 4.915], [-3.22, -0.01, 4.918], [-9.707, -5.612, 4.92], [-0.002, 0.009, 4.923], [-9.713, -1.862, 5.531], [-4.856, -4.677, 5.539], [-3.244, -1.878, 5.532], [-8.096, -4.674, 5.562], [-6.482, -1.88, 5.516], [-4.856, 0.92, 5.484], [-3.231, 3.744, 5.504], [-1.616, 0.941, 5.545], [-4.822, 0.888, 7.458], [-6.483, -1.893, 7.491], [-9.708, -1.851, 7.519], [-3.206, 3.738, 7.491], [-8.117, -4.673, 7.568], [-1.628, 0.961, 7.554], [-3.252, -1.878, 7.536], [-4.842, -4.668, 7.528], [-6.46, -5.596, 8.155], [-4.839, 2.771, 8.012], [-11.32, -2.806, 8.102], [-4.883, -2.811, 8.161], [-3.23, -0.015, 8.119], [-1.629, 2.819, 8.186], [-6.456, -0.016, 8.112], [-8.1, -2.782, 8.157], [-4.873, 2.676, 9.954], [-6.519, -5.489, 10.127], [-0.097, -0.009, 10.064], [-6.351, -0.096, 10.061], [-4.764, -4.683, 10.708], [-8.059, -2.846, 10.146], [-4.867, -2.734, 10.171], [-3.154, -0.051, 10.169], [-1.609, 2.79, 10.265], [-3.18, -1.94, 10.57], [-1.609, 0.936, 10.699], [-8.112, -4.655, 10.722], [-3.327, 3.74, 10.745], [-9.763, -1.835, 10.706], [-4.783, 0.886, 10.74], [-6.503, -1.882, 10.854], [-4.493, 3.812, 12.683], [-7.214, 1.025, 12.76], [-9.736, -1.75, 12.784], [-7.163, -1.623, 13.021], [-4.549, 1.226, 12.959], [-4.835, -1.146, 14.269], [-3.342, 5.425, 14.297], [-2.17, 1.571, 14.245], [-7.549, -3.918, 14.344], [-5.594, -5.565, 14.458], [-2.926, -2.848, 14.491], [-4.359, 1.024, 15.743], [-7.074, -1.788, 15.824], [-9.733, -4.723, 15.661], [-7.109, 0.945, 16.359], [-9.804, -1.863, 16.27], [-4.332, 3.777, 16.233], [-4.08, -1.97, 16.782], [-6.778, -4.755, 16.777], [-1.391, 0.847, 16.683], [-5.42, 2.148, 18.152], [-8.146, -0.661, 18.2], [-10.788, -3.516, 18.114], [-3.533, 0.245, 18.124], [-6.259, -2.561, 18.157], [-8.959, -5.391, 18.106], [-4.084, -1.991, 19.558], [-6.803, -4.786, 19.573], [-1.388, 0.849, 19.573], [-7.105, 0.983, 20.063], [-9.86, -1.845, 20.053], [-4.382, 3.81, 20.034], [-4.404, 0.984, 20.51], [-7.107, -1.82, 20.53], [-9.792, -4.634, 20.515], [-4.883, -1.197, 21.919], [-7.598, -4.007, 21.936], [-2.192, 1.608, 21.941], [-2.777, -2.851, 21.907], [-5.503, -5.678, 21.92], [-0.114, -0.077, 21.942], [-4.409, 0.976, 23.337], [-7.103, -1.819, 23.32], [-9.794, -4.632, 23.362], [-7.123, 0.962, 23.848], [-9.834, -1.858, 23.886], [-4.424, 3.775, 23.868], [-4.054, -1.996, 24.242], [-6.8, -4.829, 24.257], [-1.354, 0.822, 24.283], [-5.415, 2.166, 25.754], [-8.128, -0.658, 25.736], [-10.832, -3.476, 25.801], [-3.561, 0.248, 25.72], [-6.265, -2.579, 25.683], [-8.993, -5.371, 25.756]]}}], "notes_on_the_results": {"notes": ["the search could add or remove atoms at the chemical potentials given, as if from a reservoir, and the interface energy includes what that gained; had the two crystals been their only source, with pure elements left over, the same cells would give 1.41 J/m², or less if those elements reacted in turn"]}, "run_times": ["structure search with the learned potential PET-MAD, 2 runs (204 to 212 atoms): 861 to 1,364 s each on 16 vCPUs (AMD EPYC).", "r²SCAN relaxation in our DFT code, 2 runs (204 to 212 atoms): 426 to 463 s each on 16 vCPUs (AMD EPYC, Intel Xeon).", "r²SCAN single point in our DFT code (204 atoms): 735 s on 60 vCPUs (Intel Xeon).", "r²SCAN single point in our DFT code (212 atoms): 277 s on 16 vCPUs (AMD EPYC)."]}